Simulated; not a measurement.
{"formula": "La4Sn2P", "space_group": "C2/m", "property": "plasma frequency and Fermi velocity", "method": {"name": "r²SCAN", "program": "The DFT code and BoltzTraP2 26.3.1", "known_error": "In our tests on 28 metals, its plasma frequencies missed the measured ones by 13% in the median and were mostly too high, most of all in the magnets Fe and FeSn, at 1.7 and 2.6 times the measured."}, "notes": ["BoltzTraP2 interpolated the bands from 700 irreducible k-points. The sums over the Fermi surface are at 300 K, without spin–orbit coupling. The plasma frequency is Drude's, unscreened. All electrons are taken to have one mean free path λ, which isn't calculated. Correlations that make electrons heavier are left out.", "These are the figures of the magnetic order that is given, and can change much with that order.", "The remaining notes are on the crystal's structure and ground state.", "r²SCAN can give a metal moments that are too large, or that the real one lacks, and can choose the wrong order."], "caution": "The crystal's structure or ground state is in some doubt; see the notes after the results.", "structure": {"cell": {"a": 12.403, "b": 4.654, "c": 9.165, "beta": 122.4}, "sites": [["La", "4i", 0.0887, 0, 0.3678], ["La", "4i", 0.329, 0, 0.9256], ["Sn", "4i", 0.3712, 0, 0.3384], ["P", "2a", 0, 0, 0]], "relaxed_in": "r²SCAN", "starting_structure": "a calculated one from the Alexandria database"}, "values": {"plasma_frequency_eV": 2.12, "rms_fermi_velocity_1e5_m_per_s": 2.91, "resistivity_times_mean_free_path_1e-16_ohm_m2": 34.6, "lowest_plasma_frequency_eV": 1.52, "highest_plasma_frequency_eV": 2.52, "resistivity_times_mean_free_path_along_best_axis_1e-16_ohm_m2": 27.1, "resistivity_times_mean_free_path_along_worst_axis_1e-16_ohm_m2": 54.4, "spin_polarisation_of_current_percent": 17}, "ground_state": {"method": "r²SCAN", "program": "dft", "energy_above_hull_meV_per_atom": 74, "magnetic_order": "ferromagnetic", "kind_of_order_is_decided_in_this_method": false}, "notes_on_the_results": {"notes": ["The plasma frequency is 2.52 eV at 13° from [101], 2.20 at 7° from [10−1] and 1.52 along b, with a root mean square of 2.12.", "The resistivity times λ is 27.1 × 10⁻¹⁶ Ω m² at 18° from the normal to the bc plane, 31.7 at 18° from c and 54.4 along b, with a harmonic mean of 34.6.", "The mean plasma frequency is 1.62 eV for the majority spin and 1.37 eV for the minority spin, which add in squares. In these sums the two spins have 0.33 and 0.32 states per eV and atom, with root-mean-square velocities of 3.10 and 2.69 × 10⁵ m/s. With one relaxation time, the current's spin polarisation is 17%, in favour of the majority spin.", "The remaining notes are on the crystal's structure and ground state.", "The magnetic order is undecided, since a rougher run with opposed spins, which are slight within the atomic spheres, ended near or below parallel spins and wasn't followed up."]}, "run_times": {"this_property": ["r²SCAN single point with band energies, 5 runs (7 atoms, 450 k-points, spin-polarised): from 27 s (bands at 104 k-points) to 47 s (bands at 700 k-points) on 16 vCPUs (AMD EPYC), summing to 3.3 min.", "BoltzTraP2, band interpolation and Boltzmann transport, 3 runs (7 atoms): from 5 s (8 bands, 104 irreducible k-points) to 7 s (10 bands, 700 irreducible k-points) on 4 vCPUs (AMD EPYC), summing to 17 s.", "Together these used 54 vCPU-minutes."]}}